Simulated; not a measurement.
{"formula": "KSbS2", "space_group": "C2/c", "property": "band gap", "method": {"name": "HSE06, without phonons or spin–orbit coupling, but for the values that name the coupling", "program": "dft", "known_error": "In our tests on 150 semiconductors to which it gave 1 to 4 eV, HSE06 missed the measured gap by 0.3 eV on average, and was up to about 1 eV too narrow in ionic ones."}, "notes": ["HSE06's band edges were sought on its k-mesh, at points where the ground state's bands lie at or near their edges, and where its own levels pointed to a narrower gap. So a place that symmetry doesn't fix is usually taken from those bands, and is only rough.", "The change that spin–orbit coupling makes to the gap is from HSE06 made self-consistent with it.", "In our tests on 16 gaps under 4 eV, HSE06 with the coupling was 0.2 eV narrower than measured on average, and it can be 1 eV narrower in an ionic crystal.", "Coordinates of k are in the reciprocal axes of the conventional cell."], "values": {"band_gap_eV": 2.21, "gap_type": "indirect", "valence_top_at": "zone-boundary point k = (0, 1, 0)", "conduction_bottom_at": "near k = (0.03, 1, −0.25)", "least_direct_gap_eV": 2.25, "least_direct_gap_at": "zone-boundary point k = (0, 1, 0)", "band_gap_with_spin_orbit_eV": 2.13, "gap_type_with_spin_orbit": "direct, or nearly so", "least_direct_gap_with_spin_orbit_eV": 2.13}, "measured": ["Measured: band gap 1.67 eV (polycrystal, 300 K, database entry flagged as not calculated)."], "structure": {"cell": {"a": 8.845, "b": 8.908, "c": 6.871, "beta": 122.15}, "sites": [["K", "4e", 0, 0.14, 0.25], ["Sb", "4e", 0, 0.5962, 0.25], ["S", "8f", 0.2037, 0.425, 0.2235]], "relaxed_in": "r²SCAN+rVV10", "starting_structure": "a calculated one from the Materials Project"}, "ground_state": {"method": "r²SCAN+rVV10", "program": "dft", "energy_above_hull_meV_per_atom": 0, "band_gap_eV": 1.7, "band_gap_with_spin_orbit_eV": 1.66, "magnetic_order": "none"}, "notes_on_the_results": {"notes": ["At their nearest, the two edges' k-points lie 0.26 Å⁻¹ apart."]}, "run_times": {"this_property": ["HSE06 single point with band energies, 2 runs (8 atoms): 9 s (16 k-points, bands at 1 k-point) and 19 s (36 k-points, bands at 4 k-points) on 16 vCPUs (AMD EPYC).", "HSE06+SOC single point with band energies (8 atoms, 16 k-points, bands at 1 k-point): 50 s on 16 vCPUs (AMD EPYC).", "Together these used 21 vCPU-minutes."]}}